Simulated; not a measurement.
{"material": "Au(001) on ZrSiO₄(100) (zircon structure)", "family": "metal films on oxides and halides", "design": {"metal": "Au(001)", "substrate": "ZrSiO4(100)"}, "interface": "Au(001) on ZrSiO₄(100) (zircon structure)", "metal_structure": "fcc", "model": "A clean film on a clean face, at 0 K. It is strained to a common cell with at least six of its atoms to a layer, and never to a smaller one or a multiple of that, even where the two lattices match, so it usually meets the face at many different sites. The work of adhesion is the work to part them, or twice the metal's surface energy if that is less. The contact angle follows from it by the Young–Dupré equation.", "method": "r²SCAN+rVV10 with PAW at 450 eV, in the DFT code. The learned potential PET-MAD searched for the face's reconstruction and the film's placing, and DFT relaxed the lowest that it found, with the ceramic's lower half held and the film's outer layers rigid. There is no dipole correction. Each material's crystal and surface energy, and an insulator's band edges, were calculated once beforehand, and aren't among this design's timed runs.", "check_against_measurements": {"summary": "The work of adhesion was compared with published wetting, mostly read at second hand (Harding 1970, Ogino 1973, Li 1992, Gladkikh 2015, and others). Nearly all is of liquid drops, whose works were divided by 0.78, the median ratio of the liquids' measured tensions to the calculated surface energies. On 46 pairs, changes were 0.73 J/m² off, against 0.84 for predicting none, but changes of substrate alone were no better than predicting none, and Fe, Co and Ni on silica came out about 1 J/m² too low. So the least change is supported only for a change of metal. A single contact angle, fitted to all pairs, does better, at 0.60. Pairs that reacted in the laboratory were left out, though some are allowed here, such as Ti on MgO. The angle was not scored, and the height and the barrier are unchecked. Three pairs that were found later, on Y₂O₃ and BaTiO₃, were missed by 0.4 to 0.6 J/m², and leave those figures nearly as they are. Only 16 of the listed crystals were compared, so the rest are unchecked, as are films of Sb, Bi and compounds.", "properties": {"work of adhesion": {"bar": "missed, with an error in a change of 0.73 J/m² where at most 0.45 was allowed, and 73% of signs right where 80% were needed", "least_change_taken_as_resolved": "0.8 J/m²"}}, "failed": {"a work of adhesion's change between two substrates": "an error in a change of 0.68 J/m², against a bar of 0.45 and 0.60 for predicting no change"}}, "work_of_adhesion_J_per_m2": 0.72, "work_to_part_J_per_m2": 0.72, "work_to_part_before_sides_relax_J_per_m2": 0.88, "work_to_part_by_PET_MAD_J_per_m2": 0.32, "given_back_as_sides_relax_J_per_m2": {"film": 0.03, "ceramic": 0.12}, "contact_angle_degrees": 119, "metal_surface_energy_J_per_m2": 1.39, "ceramic_surface_energy_mean_of_both_faces_J_per_m2": 1.28, "first_layer_above_highest_ceramic_atom_angstrom": 2.07, "first_layer_to_nearest_ceramic_atom": {"Au–O": {"least_angstrom": 2.27, "mean_angstrom": 2.86, "film_atoms": 14, "film_atoms_near_the_least": 6, "near_means_within_angstrom": 0.35}, "Au–Zr": {"least_angstrom": 3.21, "mean_angstrom": 3.76, "film_atoms": 14, "film_atoms_near_the_least": 6, "near_means_within_angstrom": 0.35}, "Au–Si": {"least_angstrom": 3.4, "mean_angstrom": 3.74, "film_atoms": 14, "film_atoms_near_the_least": 7, "near_means_within_angstrom": 0.35}}, "in_the_top_angstrom_of_a_cell_of_the_bare_face": "2 O", "area_angstrom2": 118.6, "film_principal_strains": [0.0317, -0.0233], "angle_as_laid_between_film_shortest_in_plane_bond_and_face_shortest_repeat_degrees": 0.0, "k_mesh": [4, 2, 1], "electron_barrier_with_HSE06_edges_eV": 2.56, "ceramic_HSE06_gap_on_its_mesh_eV": 6.51, "barrier_range_over_the_middle_atoms_eV": 0.38, "barrier_definition": "The bulk's HSE06 conduction edge, lined up on the electrostatic potential at the slab's middle atoms, less the slab's r²SCAN+rVV10 Fermi level. The range is the span of those atoms' line-ups. That span is between single sites of a thin, relaxed slab, and isn't the mean's error. In 173 test designs the innermost atoms alone moved the mean by at most about 0.25 eV.", "bulk_HSE06_and_r2SCAN_edges_seconds_on_16_CPUs": 24, "structure_relaxed_by_PET_MAD": {"cell_angstrom": [[5.982, 0.0, 0.0], [0.0, 19.822, 0.0], [0.0, 0.0, 28.336]], "elements": ["O", "O", "O", "O", "O", "O", "Zr", "Zr", "Zr", "Si", "Si", "Si", "O", "O", "O", "O", "O", "O", "Zr", "Zr", "Zr", "Si", "Si", "Si", "O", "O", "O", "O", "O", "O", "O", "O", "O", "O", "O", "O", "O", "O", "O", "O", "O", "O", "Zr", "Zr", "Zr", "Si", "Si", "Si", "O", "O", "O", "O", "O", "O", "Zr", "Zr", "Zr", "Si", "Si", "Si", "O", "O", "O", "O", "O", "O", "O", "O", "O", "O", "O", "O", "O", "O", "O", "O", "O", "O", "Zr", "Zr", "Zr", "Si", "Si", "Si", "O", "O", "O", "O", "O", "O", "Zr", "Zr", "Zr", "Si", "Si", "Si", "O", "O", "O", "O", "O", "O", "O", "O", "O", "O", "O", "O", "Au", "Au", "Au", "Au", "Au", "Au", "Au", "Au", "Au", "Au", "Au", "Au", "Au", "Au", "Au", "Au", "Au", "Au", "Au", "Au", "Au", "Au", "Au", "Au", "Au", "Au", "Au", "Au", "Au", "Au", "Au", "Au", "Au", "Au", "Au", "Au", "Au", "Au", "Au", "Au", "Au", "Au", "Au", "Au", "Au", "Au", "Au", "Au", "Au", "Au", "Au", "Au", "Au", "Au", "Au", "Au"], "positions_angstrom": [[2.499, 1.65, 5.501], [2.499, 8.258, 5.501], [2.499, 14.865, 5.501], [3.483, 4.954, 5.5], [3.483, 11.562, 5.5], [3.483, 18.169, 5.5], [5.163, 4.954, 6.722], [5.163, 11.561, 6.722], [5.163, 18.168, 6.722], [3.704, 1.65, 6.563], [3.704, 8.258, 6.563], [3.704, 14.865, 6.563], [4.842, 2.841, 6.546], [4.842, 9.449, 6.546], [4.842, 16.056, 6.546], [4.843, 0.46, 6.547], [4.843, 7.068, 6.547], [4.843, 13.675, 6.547], [0.819, 1.65, 6.723], [0.819, 8.258, 6.723], [0.819, 14.865, 6.723], [2.278, 4.953, 6.563], [2.278, 11.56, 6.563], [2.278, 18.168, 6.563], [1.141, 6.144, 6.547], [1.141, 12.751, 6.547], [1.141, 19.358, 6.547], [1.14, 3.763, 6.546], [1.14, 10.371, 6.546], [1.14, 16.978, 6.546], [2.723, 1.651, 7.91], [2.723, 8.258, 7.91], [2.723, 14.866, 7.91], [3.261, 4.954, 7.909], [3.261, 11.562, 7.909], [3.261, 18.169, 7.909], [5.646, 4.955, 8.768], [5.646, 11.562, 8.768], [5.646, 18.17, 8.768], [0.336, 1.653, 8.768], [0.336, 8.26, 8.768], [0.336, 14.867, 8.768], [2.243, 1.652, 9.986], [2.243, 8.259, 9.986], [2.243, 14.866, 9.986], [0.748, 4.956, 9.986], [0.748, 11.563, 9.986], [0.748, 18.17, 9.986], [1.818, 6.174, 9.986], [1.818, 12.781, 9.986], [1.818, 19.389, 9.986], [1.818, 3.737, 9.986], [1.818, 10.345, 9.986], [1.818, 16.952, 9.986], [3.739, 4.956, 9.986], [3.739, 11.563, 9.986], [3.739, 18.17, 9.986], [5.235, 1.652, 9.986], [5.235, 8.259, 9.986], [5.235, 14.867, 9.986], [4.164, 2.87, 9.986], [4.164, 9.478, 9.986], [4.164, 16.085, 9.986], [4.164, 0.434, 9.986], [4.164, 7.041, 9.986], [4.164, 13.648, 9.986], [5.661, 4.956, 11.226], [5.661, 11.564, 11.224], [5.661, 18.172, 11.226], [0.321, 1.652, 11.226], [0.321, 8.26, 11.224], [0.321, 14.868, 11.225], [2.69, 1.648, 12.085], [2.687, 8.254, 12.074], [2.686, 14.869, 12.078], [3.291, 4.951, 12.08], [3.291, 11.565, 12.073], [3.29, 18.175, 12.084], [5.211, 4.957, 13.273], [5.214, 11.558, 13.272], [5.21, 18.166, 13.273], [3.712, 1.652, 13.37], [3.72, 8.259, 13.344], [3.718, 14.861, 13.35], [4.828, 2.854, 13.381], [4.828, 9.462, 13.349], [4.831, 16.062, 13.364], [4.83, 0.452, 13.382], [4.832, 7.06, 13.359], [4.83, 13.661, 13.356], [0.772, 1.651, 13.27], [0.766, 8.26, 13.268], [0.767, 14.86, 13.27], [2.263, 4.957, 13.355], [2.259, 11.56, 13.342], [2.267, 18.165, 13.368], [1.151, 6.159, 13.362], [1.149, 12.761, 13.358], [1.151, 19.367, 13.382], [1.146, 3.758, 13.371], [1.149, 10.359, 13.35], [1.148, 16.966, 13.376], [2.556, 1.659, 14.5], [2.565, 8.263, 14.471], [2.565, 14.858, 14.481], [3.415, 4.964, 14.487], [3.414, 11.559, 14.47], [3.422, 18.155, 14.498], [5.999, 28.393, 16.546], [5.94, 25.553, 16.569], [5.947, 22.726, 16.591], [5.955, 19.901, 16.582], [5.964, 17.082, 16.586], [5.985, 14.254, 16.563], [5.925, 31.237, 16.548], [9.074, 28.403, 16.703], [8.888, 25.574, 16.697], [8.949, 22.736, 16.719], [8.947, 19.902, 16.739], [8.936, 17.067, 16.708], [9.032, 14.226, 16.697], [8.826, 31.223, 16.706], [7.436, 29.807, 18.692], [7.452, 26.985, 18.678], [7.42, 24.148, 18.701], [7.426, 21.319, 18.705], [7.424, 18.487, 18.705], [7.454, 15.654, 18.686], [7.427, 12.831, 18.699], [4.473, 29.821, 18.691], [4.489, 26.976, 18.702], [4.461, 24.153, 18.692], [4.484, 21.319, 18.706], [4.478, 18.486, 18.703], [4.49, 15.66, 18.702], [4.463, 12.822, 18.684], [5.955, 28.401, 20.785], [5.955, 25.57, 20.785], [5.955, 22.738, 20.785], [5.955, 19.906, 20.785], [5.955, 17.074, 20.785], [5.955, 14.243, 20.785], [5.955, 31.233, 20.785], [8.946, 28.401, 20.785], [8.946, 25.57, 20.785], [8.946, 22.738, 20.785], [8.946, 19.906, 20.785], [8.946, 17.074, 20.785], [8.946, 14.243, 20.785], [8.946, 31.233, 20.785], [7.45, 29.817, 22.836], [7.45, 26.986, 22.836], [7.45, 24.154, 22.836], [7.45, 21.322, 22.836], [7.45, 18.49, 22.836], [7.45, 15.659, 22.836], [7.45, 12.827, 22.836], [4.459, 29.817, 22.836], [4.459, 26.986, 22.836], [4.459, 24.154, 22.836], [4.459, 21.322, 22.836], [4.459, 18.49, 22.836], [4.459, 15.659, 22.836], [4.459, 12.827, 22.836]]}, "structure_relaxed_by_DFT": {"cell_angstrom": [[5.982, 0.0, 0.0], [0.0, 19.822, 0.0], [0.0, 0.0, 28.336]], "elements": ["O", "O", "O", "O", "O", "O", "Zr", "Zr", "Zr", "Si", "Si", "Si", "O", "O", "O", "O", "O", "O", "Zr", "Zr", "Zr", "Si", "Si", "Si", "O", "O", "O", "O", "O", "O", "O", "O", "O", "O", "O", "O", "O", "O", "O", "O", "O", "O", "Zr", "Zr", "Zr", "Si", "Si", "Si", "O", "O", "O", "O", "O", "O", "Zr", "Zr", "Zr", "Si", "Si", "Si", "O", "O", "O", "O", "O", "O", "O", "O", "O", "O", "O", "O", "O", "O", "O", "O", "O", "O", "Zr", "Zr", "Zr", "Si", "Si", "Si", "O", "O", "O", "O", "O", "O", "Zr", "Zr", "Zr", "Si", "Si", "Si", "O", "O", "O", "O", "O", "O", "O", "O", "O", "O", "O", "O", "Au", "Au", "Au", "Au", "Au", "Au", "Au", "Au", "Au", "Au", "Au", "Au", "Au", "Au", "Au", "Au", "Au", "Au", "Au", "Au", "Au", "Au", "Au", "Au", "Au", "Au", "Au", "Au", "Au", "Au", "Au", "Au", "Au", "Au", "Au", "Au", "Au", "Au", "Au", "Au", "Au", "Au", "Au", "Au", "Au", "Au", "Au", "Au", "Au", "Au", "Au", "Au", "Au", "Au", "Au", "Au"], "positions_angstrom": [[2.499, 1.65, 5.501], [2.499, 8.258, 5.501], [2.499, 14.865, 5.501], [3.483, 4.954, 5.5], [3.483, 11.562, 5.5], [3.483, 18.169, 5.5], [5.163, 4.954, 6.722], [5.163, 11.561, 6.722], [5.163, 18.168, 6.722], [3.704, 1.65, 6.563], [3.704, 8.258, 6.563], [3.704, 14.865, 6.563], [4.842, 2.841, 6.546], [4.842, 9.449, 6.546], [4.842, 16.056, 6.546], [4.843, 0.46, 6.547], [4.843, 7.068, 6.547], [4.843, 13.675, 6.547], [0.819, 1.65, 6.723], [0.819, 8.258, 6.723], [0.819, 14.865, 6.723], [2.278, 4.953, 6.563], [2.278, 11.56, 6.563], [2.278, 18.168, 6.563], [1.141, 6.144, 6.547], [1.141, 12.751, 6.547], [1.141, 19.358, 6.547], [1.14, 3.763, 6.546], [1.14, 10.371, 6.546], [1.14, 16.978, 6.546], [2.723, 1.651, 7.91], [2.723, 8.258, 7.91], [2.723, 14.866, 7.91], [3.261, 4.954, 7.909], [3.261, 11.562, 7.909], [3.261, 18.169, 7.909], [5.646, 4.955, 8.768], [5.646, 11.562, 8.768], [5.646, 18.17, 8.768], [0.336, 1.653, 8.768], [0.336, 8.26, 8.768], [0.336, 14.867, 8.768], [2.243, 1.652, 9.986], [2.243, 8.259, 9.986], [2.243, 14.866, 9.986], [0.748, 4.956, 9.986], [0.748, 11.563, 9.986], [0.748, 18.17, 9.986], [1.818, 6.174, 9.986], [1.818, 12.781, 9.986], [1.818, 19.389, 9.986], [1.818, 3.737, 9.986], [1.818, 10.345, 9.986], [1.818, 16.952, 9.986], [3.739, 4.956, 9.986], [3.739, 11.563, 9.986], [3.739, 18.17, 9.986], [5.235, 1.652, 9.986], [5.235, 8.259, 9.986], [5.235, 14.867, 9.986], [4.164, 2.87, 9.986], [4.164, 9.478, 9.986], [4.164, 16.085, 9.986], [4.164, 0.434, 9.986], [4.164, 7.041, 9.986], [4.164, 13.648, 9.986], [5.653, 4.954, 11.209], [5.653, 11.564, 11.206], [5.653, 18.172, 11.211], [0.33, 1.651, 11.211], [0.329, 8.259, 11.207], [0.329, 14.868, 11.208], [2.691, 1.649, 12.057], [2.689, 8.256, 12.042], [2.689, 14.876, 12.047], [3.291, 4.948, 12.05], [3.291, 11.566, 12.041], [3.29, 18.178, 12.055], [5.21, 4.964, 13.283], [5.213, 11.564, 13.281], [5.208, 18.167, 13.282], [3.72, 1.655, 13.334], [3.726, 8.262, 13.305], [3.724, 14.865, 13.313], [4.83, 2.856, 13.338], [4.828, 9.466, 13.31], [4.831, 16.068, 13.328], [4.83, 0.452, 13.346], [4.83, 7.059, 13.318], [4.828, 13.662, 13.313], [0.773, 1.656, 13.279], [0.766, 8.265, 13.281], [0.768, 14.862, 13.282], [2.256, 4.96, 13.318], [2.253, 11.564, 13.302], [2.259, 18.169, 13.33], [1.15, 6.162, 13.318], [1.15, 12.768, 13.314], [1.15, 19.372, 13.344], [1.149, 3.757, 13.334], [1.151, 10.36, 13.31], [1.15, 16.968, 13.332], [2.564, 1.66, 14.465], [2.572, 8.262, 14.432], [2.571, 14.861, 14.442], [3.409, 4.967, 14.45], [3.406, 11.564, 14.43], [3.414, 18.161, 14.461], [5.972, 28.386, 16.41], [5.972, 25.551, 16.421], [5.955, 22.725, 16.458], [5.962, 19.9, 16.478], [5.977, 17.078, 16.446], [5.966, 14.248, 16.413], [5.962, 31.231, 16.401], [9.018, 28.412, 16.638], [8.924, 25.585, 16.619], [8.952, 22.743, 16.625], [8.952, 19.901, 16.638], [8.949, 17.06, 16.62], [8.997, 14.22, 16.626], [8.883, 31.223, 16.64], [7.43, 29.81, 18.563], [7.44, 26.979, 18.553], [7.43, 24.151, 18.562], [7.431, 21.321, 18.569], [7.436, 18.485, 18.567], [7.443, 15.657, 18.553], [7.426, 12.83, 18.564], [4.495, 29.817, 18.56], [4.5, 26.977, 18.56], [4.484, 24.151, 18.554], [4.488, 21.322, 18.566], [4.492, 18.486, 18.565], [4.499, 15.657, 18.56], [4.489, 12.826, 18.554], [5.962, 28.4, 20.598], [5.962, 25.568, 20.598], [5.962, 22.736, 20.598], [5.962, 19.904, 20.598], [5.962, 17.073, 20.598], [5.962, 14.241, 20.598], [5.962, 31.231, 20.598], [8.953, 28.4, 20.598], [8.953, 25.568, 20.598], [8.953, 22.736, 20.598], [8.953, 19.904, 20.598], [8.953, 17.073, 20.598], [8.953, 14.241, 20.598], [8.953, 31.231, 20.598], [7.458, 29.816, 22.648], [7.458, 26.984, 22.648], [7.458, 24.152, 22.648], [7.458, 21.32, 22.648], [7.458, 18.489, 22.648], [7.458, 15.657, 22.648], [7.458, 12.825, 22.648], [4.466, 29.816, 22.648], [4.466, 26.984, 22.648], [4.466, 24.152, 22.648], [4.466, 21.32, 22.648], [4.466, 18.489, 22.648], [4.466, 15.657, 22.648], [4.466, 12.825, 22.648]]}, "run_times": ["search of a film's placings with PET-MAD (164 atoms): 114 s on 16 vCPUs (AMD EPYC).", "r²SCAN+rVV10 relaxation of a slab, 5 runs (56 to 164 atoms): 49 to 639 s each on 16 vCPUs (AMD EPYC, Intel Xeon).", "r²SCAN+rVV10 levels of a slab (164 atoms): 189 s on 16 vCPUs (Intel Xeon)."]}